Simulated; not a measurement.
{"formula": "CaYRh4Ge4", "space_group": "P4/mmm", "property": "plasma frequency and Fermi velocity", "method": {"name": "r²SCAN", "program": "The DFT code and BoltzTraP2 26.3.1", "known_error": "In our tests on 28 metals, its plasma frequencies missed the measured ones by 13% in the median and were mostly too high, most of all in the magnets Fe and FeSn, at 1.7 and 2.6 times the measured."}, "notes": ["BoltzTraP2 interpolated the bands from 720 irreducible k-points. The sums over the Fermi surface are at 300 K, without spin–orbit coupling. The plasma frequency is Drude's, unscreened. All electrons are taken to have one mean free path λ, which isn't calculated. Correlations that make electrons heavier are left out."], "values": {"plasma_frequency_eV": 3.92, "rms_fermi_velocity_1e5_m_per_s": 5.04, "resistivity_times_mean_free_path_1e-16_ohm_m2": 17.7, "lowest_plasma_frequency_eV": 3.5, "highest_plasma_frequency_eV": 4.66, "resistivity_times_mean_free_path_along_best_axis_1e-16_ohm_m2": 14.7, "resistivity_times_mean_free_path_along_worst_axis_1e-16_ohm_m2": 19.8}, "structure": {"cell": {"a": 4.128, "c": 10.344}, "sites": [["Ca", "1a", 0, 0, 0], ["Y", "1d", 0.5, 0.5, 0.5], ["Rh", "4i", 0, 0.5, 0.2532], ["Ge", "2g", 0, 0, 0.3775], ["Ge", "2h", 0.5, 0.5, 0.1261]], "relaxed_in": "r²SCAN", "starting_structure": "a calculated one, made by putting other elements into a structure from the Materials Project or the Crystallography Open Database and relaxing it with the learned potential PET-OMat"}, "ground_state": {"method": "r²SCAN", "program": "dft", "energy_above_hull_meV_per_atom": 3, "magnetic_order": "none"}, "notes_on_the_results": {"notes": ["The plasma frequency is 3.50 eV in the ab plane and 4.66 along c, with a root mean square of 3.92. On their own k-mesh, these sums have 0.41 states per eV and atom at the Fermi level.", "The resistivity times λ is 19.8 × 10⁻¹⁶ Ω m² in the ab plane and 14.7 along c, with a harmonic mean of 17.7."]}, "run_times": {"this_property": ["r²SCAN single point with band energies (10 atoms, 256 k-points, bands at 50 k-points): 19 s on 4 vCPUs (AMD EPYC).", "r²SCAN single point with band energies, 6 runs (10 atoms, 256 k-points): from 7 s (bands at 288 k-points) to 19 s (bands at 320 k-points) on 16 vCPUs (AMD EPYC), summing to 85 s.", "BoltzTraP2, band interpolation and Boltzmann transport, 4 runs (10 atoms, 7 bands): from 4 s (50 irreducible k-points) to 7 s (720 irreducible k-points) on 4 vCPUs (Intel Xeon), summing to 22 s.", "Together these used 25 vCPU-minutes."]}}